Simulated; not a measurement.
{"formula": "Na3Th2NpN6", "space_group": "C2/m", "property": "effective masses", "method": {"name": "r²SCAN without spin–orbit coupling or phonons, as the bare bands' conductivity masses, averaged over each edge's carriers at 300 K", "program": "The DFT code and BoltzTraP2 26.3.1"}, "notes": ["A carrier's mass is the harmonic mean over directions.", "The distance to the next band is the least at one k-point, among the states within 0.1 eV of the edge.", "A density-of-states mass gives the effective density of states at 300 K, and can lie under the conductivity mass where a band isn't parabolic.", "Values are capped at 50 mₑ. A heavier mass is only rough, and the interpolation's noise can make it far too light.", "In reality an actinide's 5f bands are much changed by spin–orbit coupling and by correlation, which are left out, so the figures for any edge that is made of them are only a rough guide.", "Coordinates of k are in the reciprocal axes of the conventional cell.", "The remaining notes are on the crystal's structure and ground state.", "With spin–orbit coupling a gap in r²SCAN is usually too narrow, so it needn't be nearer the real one than the gap without."], "caution": "Some of these results are doubtful; see the notes after them.", "structure": {"cell": {"a": 6.226, "b": 10.84, "c": 6.015, "beta": 109.52}, "sites": [["Na", "2a", 0, 0, 0], ["Na", "4g", 0, 0.3515, 0], ["Th", "4h", 0, 0.1671, 0.5], ["Np", "2d", 0, 0.5, 0.5], ["N", "4i", 0.2581, 0, 0.6854], ["N", "8j", 0.2094, 0.3512, 0.6878]], "relaxed_in": "r²SCAN", "starting_structure": "a calculated one from the Alexandria database"}, "values": {"electron_mass_mₑ": 33, "electron_masses_by_direction_mₑ": {"along c": 13, "normal to the bc plane": "over 50", "along b": "over 50"}, "electron_density_of_states_mass_mₑ": 19, "effective_density_of_conduction_states_at_300_K_per_cm3": 2.1e+21, "conduction_bottom_at": "zone-boundary point k = (0, 1, 0.5)", "distance_to_the_next_conduction_band_eV": 0.36, "hole_mass_mₑ": 1.4, "hole_masses_by_direction_mₑ": {"along b": 0.85, "along a": 0.97, "normal to the ab plane": "over 50"}, "hole_density_of_states_mass_mₑ": 2.8, "effective_density_of_valence_states_at_300_K_per_cm3": 1.1e+20, "valence_top_at": "Γ", "distance_to_the_next_valence_band_eV": 0.56}, "ground_state": {"method": "r²SCAN", "program": "dft", "energy_above_hull_meV_per_atom": 36, "magnetic_order": "none"}, "notes_on_the_results": {"notes": ["Electrons, whose edge lies at the zone-boundary point k = (0, 1, 0.5): 12.8 mₑ along c, 130 normal to the bc plane and 160 along b, with a harmonic mean of 32.6. Their density-of-states mass, with all bands and valleys, is 19.1 mₑ. At the edge's own wavevector, the next band lies 0.68 eV higher. Among the states within 0.1 eV of the edge, that vertical distance falls to about 0.36 eV.", "Holes, whose edge lies at Γ: 0.85 mₑ along b, 0.97 along a and 78 normal to the ab plane, with a harmonic mean of 1.35. Their density-of-states mass, with all bands and valleys, is 2.75 mₑ. At the edge's own wavevector, the next band lies 0.68 eV lower. Among the states within 0.1 eV of the edge, that vertical distance falls to about 0.56 eV.", "The gap of these bands, 0.82 eV, is well under HSE06's with spin–orbit coupling, 1.88, so their edges may be other states than the real ones, or have other shapes.", "The remaining notes are on the crystal's structure and ground state.", "At its size, the gap in r²SCAN is typically 20 to 40% too narrow, by our tests, and can be under half the real one."], "on_the_method": {"known_error": "We have no test on bands as narrow as its electrons', whose masses depend strongly on the functional, and whose real carriers often hop as small polarons."}}, "run_times": {"this_property": ["r²SCAN single point with band energies, 5 runs (12 atoms, 5×5×5 k-mesh): from 13 s (bands at 94 k-points) to 29 s (bands at 255 k-points) on 16 vCPUs (Intel Xeon), summing to 1.8 min.", "BoltzTraP2, band interpolation and Boltzmann transport (12 atoms, 4 bands, 605 irreducible k-points): 7 s on 4 vCPUs (AMD EPYC).", "Together these used 30 vCPU-minutes."]}}